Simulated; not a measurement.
{"formula": "LaNb2Co9", "space_group": "R-3m", "property": "plasma frequency and Fermi velocity", "method": {"name": "r²SCAN", "program": "The DFT code and BoltzTraP2 26.3.1", "known_error": "In our tests on 28 metals, its plasma frequencies missed the measured ones by 13% in the median and were mostly too high, most of all in the magnets Fe and FeSn, at 1.7 and 2.6 times the measured."}, "notes": ["BoltzTraP2 interpolated the bands from 1030 irreducible k-points. The sums over the Fermi surface are at 300 K, without spin–orbit coupling. The plasma frequency is Drude's, unscreened. All electrons are taken to have one mean free path λ, which isn't calculated. Correlations that make electrons heavier are left out.", "These are the figures of the magnetic order that is given, and can change much with that order.", "The remaining notes are on the crystal's structure and ground state.", "r²SCAN puts the magnetic metals Cr, Fe and Co too low in energy beside many of their compounds, so one that has been made can seem unstable, most of all where that element is among its competing phases.", "r²SCAN can give a metal moments that are too large, or that the real one lacks, and can choose the wrong order."], "structure": {"cell": {"a": 4.892, "c": 23.665}, "sites": [["La", "3a", 0, 0, 0], ["Nb", "6c", 0, 0, 0.1464], ["Co", "3b", 0, 0, 0.5], ["Co", "6c", 0, 0, 0.3314], ["Co", "18h", 0.1653, 0.8347, 0.2468]], "relaxed_in": "r²SCAN", "starting_structure": "a guess, made by putting other elements into a known structure and scaling its cell"}, "values": {"plasma_frequency_eV": 2.47, "rms_fermi_velocity_1e5_m_per_s": 1.6, "resistivity_times_mean_free_path_1e-16_ohm_m2": 15.2, "lowest_plasma_frequency_eV": 2.34, "highest_plasma_frequency_eV": 2.54, "resistivity_times_mean_free_path_along_best_axis_1e-16_ohm_m2": 14.4, "resistivity_times_mean_free_path_along_worst_axis_1e-16_ohm_m2": 17.1, "spin_polarisation_of_current_percent": 27}, "ground_state": {"method": "r²SCAN", "program": "dft", "energy_above_hull_meV_per_atom": 91, "magnetic_order": "ferromagnetic"}, "notes_on_the_results": {"notes": ["The plasma frequency is 2.54 eV in the ab plane and 2.34 along c, with a root mean square of 2.47.", "The resistivity times λ is 14.4 × 10⁻¹⁶ Ω m² in the ab plane and 17.1 along c, with a harmonic mean of 15.2.", "The mean plasma frequency is 1.97 eV for the majority spin and 1.49 eV for the minority spin, which add in squares. In these sums the two spins have 0.33 and 0.92 states per eV and atom, with root-mean-square velocities of 2.47 and 1.12 × 10⁵ m/s. With one relaxation time, the current's spin polarisation is 27%, in favour of the majority spin."]}, "run_times": {"this_property": ["r²SCAN single point with band energies, 10 runs (12 atoms, 500 k-points, spin-polarised): from 20 s (bands at 58 k-points) to 72 s (bands at 320 k-points) on 16 vCPUs, summing to 7.3 min.", "BoltzTraP2, band interpolation and Boltzmann transport, 4 runs (12 atoms, 26 bands): from 7 s (58 irreducible k-points) to 13 s (1,030 irreducible k-points) on 4 vCPUs (AMD EPYC), summing to 37 s.", "Together these used 2.0 vCPU-hours."]}}